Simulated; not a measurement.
{"formula": "Cd2GeSiAs4", "space_group": "I-4", "property": "relaxed structure and formation energy", "method": {"name": "r²SCAN+rVV10", "program": "dft", "known_error": "On compounds with a large volume per atom in our tests, it missed measured formation enthalpies by 0.06 eV per atom and volumes by 1.7% on average. Its competing phases and elements may have used any of our builds. Put on one zero, their energies agreed within 0.13 meV per atom in nine of ten, but about one magnetic run in fifty ended in another state."}, "notes": ["A learned potential took the relaxation's first steps, and DFT finished it. No distortion of lower symmetry was looked for, except any that an order of spins or orbitals brings, so the crystal may be unstable against one.", "The hull is built from a list of measured and predicted phases of these elements, in the same method. Most of those were relaxed by a learned potential and then loosely by DFT, which in a few left the potential's cell as it was.", "A label such as Cd1 counts that element's sites, in the structure's order.", "Our list of phases has no other structure of this formula, so none was compared."], "caution": "Some of these results are doubtful; see the notes after them.", "values": {"formation_energy_eV_per_atom": -0.161, "energy_above_hull_meV_per_atom": 0, "cohesive_energy_eV_per_atom": 3.13, "band_gap_eV": 0.65, "gap_is_direct": true, "least_direct_gap_eV": 0.65, "density_g_per_cm3": 5.34, "volume_Å3_per_atom": 24.29, "magnetic_order": "none", "dimensions_of_bonding": 3, "is_polar": false, "nearest_neighbours_Å": {"Si–As": 2.36, "Ge–As": 2.44, "Cd–As": 2.63}, "neighbours": {"Cd1": "4 As at 2.63 Å [CdAs₄ tetrahedron, angles 107 to 115°]", "Cd2": "4 As at 2.64 Å [CdAs₄ tetrahedron, angles 105 to 118°]", "Ge": "4 As at 2.44 Å [GeAs₄ tetrahedron]", "Si": "4 As at 2.36 Å [SiAs₄ tetrahedron]", "As": "1 Si at 2.36 Å, 1 Ge at 2.44 Å and 2 Cd at 2.63 and 2.64 Å"}, "lowest_mixture_of_other_formulas": [{"formula": "CdGeAs2", "space_group": "I-42d", "share_of_atoms": 0.5, "formation_energy_eV_per_atom": -0.132, "structure_is_from": "the Materials Project"}, {"formula": "CdSiAs2", "space_group": "I-42d", "share_of_atoms": 0.5, "formation_energy_eV_per_atom": -0.189, "structure_is_from": "the Materials Project"}], "energy_above_that_mixture_meV_per_atom": 0}, "structure": {"cell": {"a": 5.927, "c": 11.061}, "sites": [["Cd", "2a", 0, 0, 0], ["Cd", "2c", 0, 0.5, 0.25], ["Ge", "2b", 0, 0, 0.5], ["Si", "2d", 0, 0.5, 0.75], ["As", "8g", 0.2158, 0.2557, 0.6278]], "relaxed_in": "r²SCAN+rVV10", "before_relaxation": {"source": "a calculated one from the Open Quantum Materials Database", "space_group": "I-4", "cell": {"a": 6.009, "c": 11.335}, "sites": [["Cd", "2a", 0, 0, 0], ["Cd", "2c", 0, 0.5, 0.25], ["Ge", "2b", 0, 0, 0.5], ["Si", "2d", 0, 0.5, 0.75], ["As", "8g", 0.2171, 0.2565, 0.6282]]}}, "notes_on_the_results": {"notes": ["With a gap as narrow as this crystal's, r²SCAN+rVV10 can put the wrong valley lowest, as it does in Ge.", "Through its 4 As, each Cd shares corners with 4 Cd (Cd–As–Cd 101°), 4 Ge and 4 Si. Through its 4 As, Ge shares corners with 8 Cd and 4 Si. Through its 4 As, Si shares corners with 8 Cd and 4 Ge.", "The formation energy is relative to hcp Cd, diamond Ge, diamond Si and grey As.", "No moments survive from a start with parallel spins.", "The band gap is direct, at Γ.", "At its size, the gap in r²SCAN+rVV10 is typically 20 to 40% too narrow, by our tests, and can be under half the real one."]}, "run_times": {"relaxation_and_ground_state": ["The learned potential PET-MAD, first guess at the structure, which DFT may not use (8 atoms): 10 s on 4 vCPUs (Intel Xeon).", "r²SCAN+rVV10 single point, 3 runs (8 atoms): from 12 s (4×4×4 k-mesh, spin-polarised) to 15 s (256 k-points) on 4 vCPUs (AMD EPYC), summing to 40 s.", "r²SCAN+rVV10 relaxation (8 atoms, 5×5×5 k-mesh, 5 steps): 7 s on 16 vCPUs (AMD EPYC).", "r²SCAN+rVV10 single point with band energies (8 atoms, 128 k-points, bands at 97 k-points): 11 s on 16 vCPUs (AMD EPYC).", "r²SCAN+rVV10 single point with band energies (8 atoms, 128 k-points, bands at 3 k-points): 10 s on 4 vCPUs (AMD EPYC).", "Together these used 8.8 vCPU-minutes."]}}